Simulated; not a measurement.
{"formula": "K3NaCu2F9", "space_group": "P-3m1", "property": "band gap", "method": {"name": "HSE06, without phonons or spin–orbit coupling", "program": "dft", "known_error": "In our tests on 44 magnetic insulators of 3d metals, HSE06 missed the measured gap, mostly an edge of absorption, by 0.7 eV on average, and was usually too wide."}, "notes": ["Whether the gap is direct is judged in the zone of the magnetic cell, which is twice as large as the crystal's primitive cell and folds its bands.", "The remaining notes are on the crystal's structure and ground state.", "r²SCAN can choose the wrong magnetic order, or give one to a crystal that really has none."], "caution": "The crystal's structure or ground state is in some doubt; see the notes after the results.", "values": {"band_gap_eV": 1.02, "gap_type": "indirect", "least_direct_gap_eV": 1.08}, "structure": {"cell": {"a": 5.72, "c": 7.068}, "sites": [["K", "1a", 0, 0, 0], ["K", "2d", "1/3", "2/3", 0.3464], ["Na", "1b", 0, 0, 0.5], ["Cu", "2d", "1/3", "2/3", 0.8418], ["F", "3e", 0.5, 0, 0], ["F", "6i", 0.1757, 0.8243, 0.688]], "relaxed_in": "r²SCAN", "starting_structure": "a calculated one from the Alexandria database"}, "ground_state": {"method": "r²SCAN", "program": "dft", "energy_above_hull_meV_per_atom": 21, "band_gap_eV": 0.62, "magnetic_order": "antiferromagnetic"}, "notes_on_the_results": {"notes": ["The remaining notes are on the crystal's structure and ground state.", "In its magnetic order, a distortion strains the crystal by up to 1.9% and shifts atoms by up to 0.04 Å, which is averaged out in the structure that is given."]}, "run_times": {"this_property": ["HSE06 single point with band energies (30 atoms, 18 k-points, bands at 9 k-points, spin-polarised): 70 s on 16 vCPUs (Intel Xeon).", "PBEsol+U single point (30 atoms, 8 k-points, spin-polarised): 15 s on 4 vCPUs (Intel Xeon).", "HSE06 single point (30 atoms, 18 k-points, spin-polarised): 35 s on 16 vCPUs (Intel Xeon).", "Together these used 29 vCPU-minutes."]}}